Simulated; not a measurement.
{"material": "amorphous Zr₄₇Ti₃₁Hf₁₁Mg₁₁ oxide", "nominal_atomic_percent": {"Hf": 3.81, "Mg": 3.81, "O": 65.4, "Ti": 10.73, "Zr": 16.26}, "how_its_cells_were_made": "The learned potential PET-MAD-S 1.6 cooled 6 melts of about 102 atoms (starting temperature 3500 to 3900 K) at 77 to 240 K/ps, with its pressure corrected to DFT's, to 45% of their starting temperature, and then to 300 K in a few ps. VASP, in r²SCAN+rVV10 without spin, then relaxed each glass's atoms and volume at 0 K. Springs kept the hot anions from pairing. So fast a quench leaves more disorder than a real glass has, and the composition may really crystallise or unmix.", "cell": "Number 5 of 6. One cell's values scatter about the glass's.", "atoms_in_the_cell": {"Hf": 3, "Mg": 4, "O": 66, "Ti": 11, "Zr": 17}, "structure": {"method": "A learned potential's quench, last relaxed in r²SCAN+rVV10 by our DFT code.", "cubic_cell_side_angstrom": 10.603, "positions_angstrom": {"Hf": [[7.34, 3.5, 10.47], [0.11, 4.12, 6.11], [2.61, 5.24, 8.22]], "Mg": [[9.79, 3.9, 2.45], [4.48, 8.38, 9.74], [8.76, 6.53, 4.21], [4.6, 2.3, 9.3]], "O": [[6.25, 7.57, 9.15], [6.68, 5.92, 6.7], [8.67, 5.64, 2.34], [8.88, 8.31, 8.32], [0.41, 5.46, 7.92], [0.8, 0.19, 0.25], [0.62, 5.27, 1.65], [2.07, 3.95, 6.67], [1.16, 9.2, 8.96], [0.09, 6.76, 3.5], [2.26, 1.27, 7.05], [10.25, 7.82, 6.21], [2.91, 8.81, 0.4], [8.85, 2.77, 3.91], [3.87, 2.11, 4.95], [8.98, 5.14, 5.58], [9.27, 3.77, 7.7], [3.98, 3.73, 0.1], [8.42, 2.83, 1.37], [4.16, 3.82, 8.04], [9.58, 0.43, 2.49], [7.01, 10.0, 2.47], [2.18, 7.25, 7.73], [4.23, 6.18, 6.96], [2.92, 4.01, 2.25], [8.68, 10.2, 0.28], [3.7, 4.8, 4.5], [8.57, 8.55, 3.85], [2.48, 9.4, 5.62], [5.39, 4.88, 2.35], [8.09, 7.82, 0.91], [0.05, 2.17, 9.21], [4.61, 7.79, 4.87], [6.68, 6.83, 3.78], [2.96, 6.53, 2.06], [5.71, 9.91, 10.44], [6.2, 5.27, 0.08], [10.54, 8.55, 1.77], [6.94, 8.82, 6.07], [6.3, 3.98, 4.87], [4.87, 1.32, 7.54], [5.92, 2.11, 0.18], [10.34, 2.19, 6.13], [0.57, 4.03, 4.15], [3.89, 6.19, 9.7], [8.18, 0.57, 5.2], [4.4, 9.04, 7.65], [8.26, 1.95, 9.57], [4.61, 9.71, 2.82], [1.64, 4.23, 9.78], [5.19, 10.47, 5.23], [6.93, 4.18, 8.5], [7.37, 2.51, 6.49], [3.79, 1.53, 2.08], [6.15, 1.88, 3.15], [2.11, 6.85, 5.08], [0.22, 7.26, 10.31], [7.34, 10.49, 7.94], [0.45, 2.6, 1.46], [9.21, 4.77, 10.31], [5.14, 7.49, 1.31], [10.02, 0.05, 7.66], [1.64, 1.14, 3.83], [10.45, 10.05, 5.06], [2.22, 9.08, 3.08], [2.86, 1.46, 9.78]], "Ti": [[10.13, 6.61, 1.47], [10.46, 4.13, 9.26], [3.47, 2.52, 6.7], [5.6, 10.31, 7.03], [7.35, 2.14, 4.57], [4.14, 5.29, 0.93], [7.65, 4.35, 6.66], [8.77, 9.42, 2.16], [1.05, 8.99, 0.26], [3.56, 8.27, 2.03], [3.32, 7.91, 6.39]], "Zr": [[1.88, 5.43, 3.5], [6.32, 8.94, 4.19], [4.56, 3.25, 3.35], [3.25, 0.1, 4.17], [10.35, 1.27, 4.28], [2.35, 2.57, 0.82], [5.6, 0.56, 1.47], [1.3, 0.62, 8.67], [8.83, 1.66, 7.68], [5.67, 5.77, 8.56], [7.51, 9.1, 9.65], [0.84, 8.38, 4.49], [8.87, 9.4, 6.37], [0.15, 7.53, 8.22], [5.31, 5.85, 5.11], [9.62, 1.4, 0.55], [6.83, 6.42, 1.71]]}}, "density": {"method": "The volume that VASP's r²SCAN+rVV10 gave after the learned potential's quench.", "known_error": "It was 4% from the measured density (root mean square) in 45 oxide glasses and dense films.", "g_per_cm3": 5.25}, "thermal_conductivity": {"method": "Calculated by the harmonic theory of Allen and Feldman, in r²SCAN+rVV10 without spin, by our plane-wave PAW DFT code. That relaxed the cell's atoms again at its volume, to 0.003 eV/Å, and found its force constants by perturbation theory, at 500 eV and Γ. They were interpolated to 4×4×4 wavevectors, with the long-ranged forces of the Born charges. A mode's diffusivity sums its couplings to the others by the heat flux, and we gave that sum's delta function a Gaussian's standard deviation of 1.2 meV, which is four spacings of the lower half of the modes. The modes have Bose–Einstein statistics, and the structure is frozen at every temperature. Anharmonicity, the long free paths of sound waves, any electrons' heat and a film's interfaces are left out.", "known_error": "It usually reads low, and it failed its check on films. For about 55 bulk oxide glasses at room temperature, it gave a median 0.8 of the measured value, and 0.65 to 1.1 for eight in ten. About a quarter of those were measured as diffusivities, which we multiplied by our own heat capacities. For 19 oxide and nitride films the median was 0.8 too, but that range was 0.5 to 1.6, and it predicted the changes between one laboratory's films no better than assuming none. In–Zn and In–Ga–Zn oxides read 0.45 to 0.75, and no oxide of Hf or Zr could be checked. Other temperatures are nearly unchecked, and the cold values can be much lower still, as Si₃N₄'s was at 100 K.", "at_300_k_w_per_m_k": 1.06, "along_x_y_and_z_at_300_k_w_per_m_k": [1.09, 1.08, 1.02], "by_temperature_w_per_m_k": {"100 K": 0.475, "150 K": 0.7, "200 K": 0.865, "250 K": 0.982, "300 K": 1.06, "400 K": 1.17, "500 K": 1.22, "600 K": 1.26}}, "dielectric_response": {"method": "Perturbation theory in r²SCAN+rVV10 by our DFT code, on a shifted 2×2×2 mesh, with the ions' part from the harmonic modes at Γ. One soft mode can dominate that part in a cell.", "known_error": "These weren't themselves checked against measurements. In 356 oxide cells both constants were a median 2% above those of a method in VASP, whose static constant erred by about 25% against measured oxides. That one was 1.6 to 1.8 times too high for five of nine films with much La or Zr, and only 0.4 to 0.6 of the four highest measured constants, those of Nb₂O₅, SrTa₂O₆, LaLuO₃ and a bismuth borate.", "electronic_dielectric_constant": 4.79, "static_dielectric_constant": 25.6, "mean_born_charges_e": {"Hf": 5.0, "Mg": 2.35, "O": -2.53, "Ti": 4.72, "Zr": 5.33}}, "notes_on_the_results": {"remarks": ["1 of the 6 melts showed Bragg peaks at first, and ended amorphous only when cooled again, faster."]}, "run_times": ["r²SCAN+rVV10 relaxation, perturbation theory with a field and Allen–Feldman sums in our DFT code (101 atoms): 559 s on 16 vCPUs (AMD EPYC)."]}